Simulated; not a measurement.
{"formula": "La2PdInO6", "space_group": "P2_1/c", "property": "magnetic ground state among collinear orders", "method": {"name": "r²SCAN", "program": "dft", "known_error": "On insulators without a U in our tests, it told rightly whether a magnet has a net moment or is an antiferromagnet in 124 of 135, missed measured ordered moments by 0.4 μB on average, and gave an order to 9 of 22 that really have none. Its competing phases and elements may have used any of our builds. Put on one zero, their energies agreed within 0.13 meV per atom in nine of ten, but about one magnetic run in fifty ended in another state."}, "notes": ["The moments are spins alone, and a site's is that within a sphere whose radius is about 0.4 of its atom's shortest bond.", "A label such as O1 counts that element's sites, in the structure's order."], "caution": "Some of these results are doubtful; see the notes after them.", "values": {"magnetic_order": "antiferromagnetic", "kind_of_order_is_decided_in_this_method": true, "net_moment_μB_per_formula_unit": 0.0, "site_moments_μB": {"Pd": [0.53, -0.53], "O1": [0.11, -0.11]}, "list_of_orders": [{"order": "the ground state's order (spins opposed in all of the Pd–Pd pairs at 5.65 Å, half at 5.74 Å and all at 6.06 Å)", "energy_meV_per_magnetic_atom": -8.4}, {"order": "spins opposed in none of the Pd–Pd pairs at 5.65 Å, half at 5.74 Å and all at 6.06 Å", "energy_meV_per_magnetic_atom": -6.6}, {"order": "parallel spins", "energy_meV_per_magnetic_atom": 0}, {"order": "spins opposed in all of the Pd–Pd pairs at 5.65 Å, all at 5.74 Å and none at 6.06 Å", "energy_meV_per_magnetic_atom": 1.0}]}, "structure": {"cell": {"a": 5.65, "b": 6.06, "c": 9.756, "beta": 125.12}, "sites": [["La", "4e", 0.2324, 0.0683, 0.7511], ["Pd", "2a", 0, 0, 0], ["In", "2d", 0.5, 0, 0.5], ["O", "4e", 0.1397, 0.1851, 0.4418], ["O", "4e", 0.2497, 0.6895, 0.4495], ["O", "4e", 0.35, 0.0374, 0.2411]], "relaxed_in": "r²SCAN", "starting_structure": "a calculated one from the Alexandria database"}, "ground_state": {"method": "r²SCAN", "program": "dft", "energy_above_hull_meV_per_atom": 61}, "notes_on_the_results": {"notes": ["By their coarse meshes of k-points, the list's energies can be several meV off.", "Spins are opposed in all of the Pd–Pd pairs at 5.65 Å and in half at 5.74 Å. The spins form alternating (1 1 −1) layers, 4.1 Å apart.", "This is the lowest state found from nine collinear starts. The list's distances and energies, per Pd, are from rougher runs with fewer k-points, on the structure relaxed from parallel spins. With the two compared states relaxed and with the full k-points, this state lies 8.8 meV per Pd below parallel spins. The list leaves out further states, from +1.5 up.", "Without a U, the gap in r²SCAN of a compound with moments on an open d shell can be several times too narrow."]}}